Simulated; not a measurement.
{"formula": "LiScUSe4", "space_group": "Imma", "property": "refractive index and optical absorption", "method": {"name": "r²SCAN+rVV10 by independent particles, moved to HSE06's gap, without excitons, local fields, phonons or spin–orbit coupling", "program": "dft", "known_error": "In our test on PbTe, whose gap spin–orbit coupling nearly closes, this method falsely made it a solar cell of 28% efficiency."}, "notes": ["Spin–orbit coupling, which is left out, splits a partly filled f shell, and may change the gap and this spectrum markedly.", "The onsets share the error of HSE06's gap. We have no test on such magnets, and in our tests on four magnetic dioxides of actinides HSE06 missed the measured gap by 0.3 eV on average.", "The remaining notes are on the crystal's structure and ground state.", "A partly filled 5f shell has several states in r²SCAN, and a calculation can end in one that is up to 0.1 eV per atom above the lowest, with another gap and another ranking of the magnetic orders.", "The ground state's moments on uranium are the spins alone, without the orbital moments that spin–orbit coupling brings. The real moments on uranium, and their order, may be quite different, or they may vanish.", "r²SCAN puts the filled 5f levels of uranium too high and the empty ones too low, so the real gap may be much wider than r²SCAN's.", "The ground state's band edges weren't searched for again with spin–orbit coupling, so its gap with that may be too wide. The ground state's two gaps alone don't show whether spin–orbit coupling has inverted the bands.", "With spin–orbit coupling a gap in r²SCAN+rVV10 is usually too narrow, unless the bands are inverted, so it needn't be nearer the real one than the gap without.", "r²SCAN+rVV10 can choose the wrong magnetic order, or give one to a crystal that really has none."], "caution": "Some of these results are doubtful; see the notes after them.", "values": {"refractive_index_at_long_wavelengths": 2.46, "electronic_permittivity": 6.03, "refractive_index_at_589_nm": 2.79, "refractive_index_at_589_nm_by_polarisation": {"along a": 2.67, "along b": 2.98, "along c": 2.71}, "birefringence_at_long_wavelengths": 0.098, "birefringence_at_589_nm": 0.373, "abbe_number": null, "onset_of_direct_absorption_at_1_per_μm_eV": 2.08, "onset_above_band_gap_eV": 0.01, "onset_of_direct_absorption_at_10_per_μm_eV": 2.37, "direct_absorption_at_589_nm_per_μm": 2.0, "efficiency_of_an_ideal_solar_cell_0.5_μm_thick_by_direct_absorption_percent": 20.2}, "structure": {"cell": {"a": 7.827, "b": 8.403, "c": 11.197}, "sites": [["Li", "4e", 0, 0.25, 0.6398], ["Sc", "4c", 0.25, 0.25, 0.25], ["U", "4a", 0, 0, 0], ["Se", "8h", 0, 0.0255, 0.2507], ["Se", "8i", 0.245, 0.25, 0.0073]], "relaxed_in": "r²SCAN+rVV10", "starting_structure": "a calculated one from the Alexandria database"}, "ground_state": {"method": "r²SCAN+rVV10", "program": "dft", "energy_above_hull_meV_per_atom": 34, "magnetic_order": "antiferromagnetic"}, "notes_on_the_results": {"notes": ["Spin–orbit coupling takes much of r²SCAN+rVV10's gap, so this spectrum, which lacks it, may be far from the real one.", "Every transition is moved up by 1.40 eV, which makes the least direct gap 2.07 eV, as in HSE06. That is also its band gap.", "The transition across r²SCAN+rVV10's least direct gap is forbidden or nearly so: its Kane energy 2|p|²/m is under 0.01 eV. The first transition at that point whose mean Kane energy is 1 eV or more lies 2.58 eV higher.", "Some polarisation reaches 1 per μm at 2.07 eV, and at 2.36 eV all of them do, a spread of 0.29 eV. By axis, it is first reached at 2.07 eV along a, 2.08 eV along b and 2.08 eV along c.", "Up to 9 eV, the mean ε₂, smoothed by 0.1 eV, has peaks of 1.9 at 2.4 eV, 7.5 at 4.6 eV and 6.6 at 7.3 eV.", "Light of 589 nm lies above the direct gap, so the index there is the real part of a complex one, which we haven't tested and which can change fast with the wavelength. The mean index doesn't rise from 656 nm to 486, where it is 2.65 and 2.53, so it has no Abbe number.", "Sunlight (AM1.5G) offers 13.0 mA/cm² above the band gap of 2.07 eV, of which a film 500 nm thick on a mirror, with no reflection at its front, absorbs 12.4. With only the radiative loss of a perfect absorber with that gap, a film's efficiency would be 20.2%. That is as uncertain as the absorption near the edge.", "The shift exceeds the gap that it corrects, so the strength of the absorption near the edge is uncertain. Where that absorption is strong, the index is uncertain too, even at long wavelengths. In a magnet one shift for all transitions is crude, and those within an ion's own shell, which colour many such crystals, are missing. With uranium, spin–orbit coupling could lower the edge by anything from almost nothing to about 1.2 eV, and no value from this spectrum is corrected for that. If p, d or f levels of uranium form a band edge, spin–orbit coupling mixes them, which can brighten a weak or forbidden transition, though not one that parity forbids, and can shrink the spread between polarisations. r²SCAN+rVV10 misplaces the f levels of uranium, so the transitions from or to them are unreliable.", "The order of its spins splits polarisations that the given structure makes alike, so the spread of the onsets is unsure, and the birefringence may owe something to that order."]}, "run_times": {"this_property": ["HSE06 single point with band energies, 2 runs (28 atoms, 15 k-points, bands at 5 k-points, spin-polarised): 52 to 69 min each on 32 vCPUs (Intel Xeon).", "PBEsol+U single point, 2 runs (28 atoms, 4 k-points, spin-polarised): 60 s to 15 min each on 4 vCPUs (Intel Xeon).", "PBEsol+U search for the lowest filling of the orbitals (28 atoms, 4 k-points, spin-polarised, light settings): 16 min on 4 vCPUs (Intel Xeon).", "r²SCAN+rVV10 single point with independent-particle optics, with its SCF unconverged, 4 runs (28 atoms, 144 k-points, spin-polarised): from 34 min (1 k-point for the optics, 110 empty bands) to 74 min (200 empty bands) on 16 vCPUs (Intel Xeon), summing to 3.5 h.", "r²SCAN+rVV10 single point with independent-particle optics, 2 runs (28 atoms, 144 k-points, spin-polarised): 1.7 h (1 k-point for the optics, 110 empty bands) and 3.4 h (200 empty bands, k·p interpolation between the k-points) on 32 vCPUs (Intel Xeon).", "Together these used 285 vCPU-hours."]}}